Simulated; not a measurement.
{"formula": "Bi7Ta3O18", "space_group": "P1", "property": "point defect", "of": {"defect": "O vacancy", "site": ["O", "1a", 0.316, 0.4717, 0.9347]}, "method": {"name": "HSE06 supercell at one k-point, with the atoms held where r²SCAN left them after a search in PBEsol, and corrected for its size", "program": "VASP 6.6.1, with our DFT code for the band gap and the permittivities, and pydefect 0.10.1 for the correction", "known_error": "Seven anion vacancies' levels were 0.5 eV from measured ones on average."}, "notes": ["In such a compound of Bi and Ta, HSE06's gap may be too wide as well as too narrow, and the levels' depths err with it.", "The remaining notes are on the crystal's structure and ground state.", "With spin–orbit coupling a gap in r²SCAN is usually too narrow, so it needn't be nearer the real one than the gap without."], "caution": "Some of these results are doubtful; see the notes after them.", "structure": {"cell": {"a": 6.655, "b": 7.613, "c": 16.687, "alpha": 103.15, "beta": 94.23, "gamma": 90.06}, "sites": [["Bi", "1a", 0, 0, 0], ["Bi", "1a", 0.0025, 0.4811, 0.9764], ["Bi", "1a", 0.132, 0.0336, 0.5845], ["Bi", "1a", 0.1297, 0.5413, 0.6197], ["Bi", "1a", 0.2998, 0.9045, 0.7992], ["Bi", "1a", 0.3573, 0.3889, 0.7959], ["Bi", "1a", 0.4681, 0.7556, 0.016], ["Bi", "1a", 0.4751, 0.2534, 0.0173], ["Bi", "1a", 0.6162, 0.8046, 0.616], ["Bi", "1a", 0.6292, 0.2927, 0.5884], ["Bi", "1a", 0.669, 0.0984, 0.2009], ["Bi", "1a", 0.7206, 0.5939, 0.1897], ["Bi", "1a", 0.9013, 0.7033, 0.4116], ["Bi", "1a", 0.9587, 0.2159, 0.4048], ["Ta", "1a", 0.1915, 0.8427, 0.188], ["Ta", "1a", 0.1952, 0.341, 0.1902], ["Ta", "1a", 0.418, 0.4611, 0.4167], ["Ta", "1a", 0.4237, 0.9566, 0.4119], ["Ta", "1a", 0.828, 0.6462, 0.7936], ["Ta", "1a", 0.8334, 0.1417, 0.7908], ["O", "1a", 0.1228, 0.579, 0.7598], ["O", "1a", 0.1276, 0.1781, 0.7781], ["O", "1a", 0.1179, 0.505, 0.434], ["O", "1a", 0.1239, 0.9272, 0.4443], ["O", "1a", 0.1348, 0.5978, 0.2007], ["O", "1a", 0.1625, 0.3143, 0.0606], ["O", "1a", 0.1655, 0.739, 0.0616], ["O", "1a", 0.2421, 0.0777, 0.1605], ["O", "1a", 0.2882, 0.8222, 0.6656], ["O", "1a", 0.303, 0.9275, 0.2993], ["O", "1a", 0.3086, 0.9812, 0.9652], ["O", "1a", 0.3179, 0.3677, 0.2978], ["O", "1a", 0.316, 0.4717, 0.9347], ["O", "1a", 0.333, 0.3243, 0.6473], ["O", "1a", 0.3575, 0.2192, 0.4375], ["O", "1a", 0.4568, 0.9779, 0.5372], ["O", "1a", 0.4601, 0.563, 0.5369], ["O", "1a", 0.4711, 0.6983, 0.3952], ["O", "1a", 0.4912, 0.3664, 0.156], ["O", "1a", 0.4913, 0.7872, 0.1577], ["O", "1a", 0.5472, 0.1005, 0.8026], ["O", "1a", 0.553, 0.7032, 0.8035], ["O", "1a", 0.6449, 0.0378, 0.0725], ["O", "1a", 0.6947, 0.0068, 0.4012], ["O", "1a", 0.6992, 0.4034, 0.4058], ["O", "1a", 0.7378, 0.5294, 0.0644], ["O", "1a", 0.7766, 0.5397, 0.6687], ["O", "1a", 0.7744, 0.1382, 0.6723], ["O", "1a", 0.798, 0.41, 0.8208], ["O", "1a", 0.8812, 0.7813, 0.5385], ["O", "1a", 0.8872, 0.8817, 0.764], ["O", "1a", 0.9038, 0.1604, 0.912], ["O", "1a", 0.9113, 0.8939, 0.197], ["O", "1a", 0.9153, 0.2987, 0.2016], ["O", "1a", 0.9311, 0.7474, 0.9066], ["O", "1a", 0.9693, 0.2572, 0.533]], "relaxed_in": "r²SCAN", "starting_structure": "a measured one from the Crystallography Open Database"}, "values": {"host_band_gap_eV": 3.66, "stable_charges": [2, 0], "further_charges_may_be_stable": true, "transition_levels": [{"charges": "+2/0", "above_valence_band_eV": 2.5, "below_conduction_band_eV": 1.16}]}, "ground_state": {"method": "r²SCAN", "program": "our DFT code", "energy_above_hull_meV_per_atom": 3, "magnetic_order": "none"}, "notes_on_the_results": {"notes": ["Charges from +2 to 0 were calculated, in a supercell of 112 atoms whose images lie 10.1 Å apart. There, at one mean-value k-point, away from Γ, VASP relaxed nine defect structures with PBEsol, and then, with r²SCAN, the best at each charge that the defect held. A relaxation stops, often at its first step in the second functional, once it is predicted to gain under 4 meV more in the first or 8 meV in the second, and that gain is counted. One that runs out of steps may have up to 50 meV left. The size correction (after Kumagai and Oba) uses a static permittivity of 36 to 100 by axis. Of three sites it is on the one that is lowest at a charge of +2, by 0.38 and 1.78 eV in PBEsol. Its other charges were started only there, and on another site its levels may differ. Of the 36 sites that O has, only three were calculated.", "VASP then ran HSE06 on three of the defect's structures and on the perfect cell, with the atoms held. Those are the states that were stable in r²SCAN or might become so, and the hybrid hasn't tested any other charge. The valence-band top is the perfect cell's highest level, moved by r²SCAN's step from its k-point to the true top, and the gap of 3.7 eV is HSE06's by our DFT code. These values leave out spin–orbit coupling, which narrows the ground state's gap by 0.33 eV.", "As the Fermi level rises through the gap, the defect's charge seems to go from +2 to 0. (+2/0) lies 2.50 eV above the valence-band top and 1.16 eV below the conduction-band bottom. It takes more than one electron at once, but there the charge +1 lies 0.05 eV higher, so near that a negative U isn't shown. No negative state was found to be stable in the gap.", "Counting from the valence-band top, the study from r²SCAN's energies, in the same gap, has (+2/0) at 2.47 eV.", "At a charge of +2, its 4 nearest Bi (at first 2.24 to 2.57 Å away) move about 0.05 Å outwards. At a charge of 0, its 4 nearest Bi (at first 2.24 to 2.57 Å away) move by up to 0.1 Å outwards and 0.2 Å inwards.", "No run was made at a negative charge, since the search stops where PBEsol shows no level of the defect's own for more electrons, so such a state isn't ruled out.", "The study in r²SCAN has these doubts, which the hybrid hasn't tested. A separate search, for the crystal's neutral vacancies, which our DFT code relaxed from a learned potential's guesses, found this defect lower, with a formation energy at the valence-band top of 0.96 eV at a charge of 0, though perhaps on another site. So a stable charge or a level may be missing or wrong here.", "The remaining notes are on the crystal's structure and ground state.", "The ground state's band edges weren't searched for again with spin–orbit coupling, so its gap with that may be too wide.", "Without spin–orbit coupling, a wide gap in r²SCAN of an oxide of Bi is typically within about 10% of the measured edge of absorption."]}, "run_times": {"this_property": ["Our DFT code, r²SCAN single point (56 atoms, 12 k-points): 28 s on 16 vCPUs (AMD EPYC).", "Our DFT code, HSE06 single point with band energies (56 atoms, 9 k-points, bands at 3 k-points): 6.4 min on 32 vCPUs (AMD EPYC).", "Our DFT code, r²SCAN single point with band energies (56 atoms, 32 k-points, bands at 4 k-points): 45 s on 16 vCPUs (AMD EPYC).", "Our DFT code, r²SCAN DFPT Γ-point phonons, permittivity and Born charges with their ground state (56 atoms, 12 k-points, further k-points of its own for the field's response): 12 min on 16 vCPUs (AMD EPYC).", "pydefect, finite-size charge corrections, 10 runs: 2 to 4 s each on 4 vCPUs, summing to 30 s.", "Its runs, timed or not, include those on the perfect crystal, and the semilocal search for the defect's structures."]}}